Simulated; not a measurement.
{"formula": "Na2LiRhH4", "space_group": "Cmcm", "property": "spin–orbit splittings at the band edges", "method": {"name": "r²SCAN with spin–orbit coupling", "program": "dft", "known_error": "In our tests on 11 semiconductors with no atom heavier than tellurium, r²SCAN's split-off energies were typically 5% under the measured ones (in Carrier and Wei, arXiv:cond-mat/0403409), while its gaps are usually too narrow, and its spin splittings have had only one test against measurement (Sakano et al., arXiv:1205.3005)."}, "notes": ["The bands, and so the gap, were made self-consistent with spin–orbit coupling, with no atom moved.", "The crystal has an inversion, which with time reversal keeps every level twofold, so no band's spins are split.", "Coordinates of k are in the reciprocal axes of the conventional cell."], "structure": {"cell": {"a": 4.273, "b": 9.109, "c": 9.888}, "sites": [["Na", "8f", 0, 0.1642, 0.0773], ["Li", "4c", 0, 0.4816, 0.25], ["Rh", "4c", 0, 0.7945, 0.25], ["H", "8f", 0, 0.0738, 0.6356], ["H", "8f", 0, 0.3363, 0.6301]], "relaxed_in": "r²SCAN", "starting_structure": "a calculated one, made by putting other elements into a structure from the Materials Project or the Crystallography Open Database and relaxing it with the learned potential PET-OMat"}, "values": {"r²SCAN_gap_without_the_coupling_eV": 0.92, "r²SCAN_gap_with_the_coupling_eV": 0.9, "valence_top_at": "near k = (0.51, 0.16, 0)", "conduction_bottom_at": "near k = (0.56, 0.02, 0)", "valence_spin_splitting_meV": 0, "valence_spin_splitting_coefficient_α_eV_Å": 0, "conduction_spin_splitting_meV": 0, "conduction_spin_splitting_coefficient_α_eV_Å": 0}, "ground_state": {"method": "r²SCAN", "program": "dft", "energy_above_hull_meV_per_atom": 25, "magnetic_order": "none"}, "notes_on_the_results": {"notes": ["Without the coupling, neither edge is a threefold level that lies clear of the other bands, so no split-off energy is given.", "The remaining notes are on the crystal's structure and ground state.", "At its size, the gap in r²SCAN is typically 20 to 40% too narrow, by our tests, and can be under half the real one."]}, "run_times": {"this_property": ["r²SCAN+SOC single point with band energies (16 atoms, 48 k-points, with a search for the band edges over many further k-points): 8 s on 16 vCPUs (Intel Xeon)."]}}